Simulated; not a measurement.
{"formula": "V3S2", "space_group": "I4/mmm", "property": "magnetic moments under pressure", "method": {"name": "r²SCAN+rVV10, from cells of slightly less and more volume with the shape and atoms relaxed, at 0 K", "program": "dft", "known_error": "In our tests of r²SCAN on three strongly magnetic metals, the net moment's fall with pressure was within 12% of the measured one in two of them, but three times too small in YFe₂, and in 29 crystals whose d ln m/d ln V was 1 or more, another meta-GGA found no magnetic order in half, and typically differed by a factor of two in the rest."}, "notes": ["Its molecules, chains or layers are only weakly bound to one another, so the modulus, and any slope per GPa, is rough.", "The remaining notes are on the crystal's structure and ground state.", "r²SCAN+rVV10 can give a metal moments that are too large, or that the real one lacks, and can choose the wrong order."], "caution": "The crystal's structure or ground state is in some doubt; see the notes after the results.", "structure": {"cell": {"a": 3.115, "c": 15.376}, "sites": [["V", "2a", 0, 0, 0], ["V", "4e", 0, 0, 0.4011], ["S", "4e", 0, 0, 0.1603]], "relaxed_in": "r²SCAN+rVV10", "starting_structure": "a guess, made by putting other elements into a known structure and scaling its cell"}, "values": {"log_moment_slope_with_log_volume": 2.05, "hydrostatic_bulk_modulus_GPa": 46.3}, "ground_state": {"method": "r²SCAN+rVV10", "program": "dft", "energy_above_hull_meV_per_atom": 211, "magnetic_order": "antiferromagnetic", "kind_of_order_is_decided_in_this_method": false}, "notes_on_the_results": {"notes": ["With 2% less and more volume (steps of 0.02 in ln V), and the shape and atoms relaxed, in the same magnetic order, the pressure changes by +1.02 and −0.83 GPa, which is a bulk modulus of 46.3 GPa. Each 1% of volume changes a by 0.12% and c by 0.75%.", "The integral of the spin density's size, which is 0.81 μB per atom, changes by −4.21% when squeezed and by +3.97% when stretched, so d ln m/d ln V is 2.05.", "The remaining notes are on the crystal's structure and ground state.", "The magnetic order is undecided, since the lowest states are too close to rank with confidence."]}, "run_times": {"this_property": ["r²SCAN+rVV10 relaxation in a fixed cell, 7 runs (10 atoms, 576 k-points, spin-polarised): from 9 s (1 step) to 24 s (4 steps) on 16 vCPUs (AMD EPYC), summing to 1.8 min."]}}